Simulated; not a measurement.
{"formula": "Sr2YAlTe5", "space_group": "Cmc2_1", "property": "point defect", "of": {"defect": "Y vacancy"}, "method": {"name": "r²SCAN+rVV10 supercell at one k-point, searched from several starting structures in PBEsol, corrected for its size, and set against HSE06's band edges", "program": "VASP 6.6.1, with our DFT code for the band edges and the permittivity, and pydefect 0.10.1 for the correction", "known_error": "This sort of defect wasn't checked systematically, but donors' levels deeper than 0.1 eV were 0.4 eV from measured ones on average, and anion vacancies' 0.6 eV, and localised holes were up to 0.8 eV too deep; formation energies were 0.5 eV off for Schottky and Frenkel pairs, nearly all in halides, and a like calculation of neutral oxygen vacancies was 0.8 eV off."}, "notes": ["Charges from +3 to −3 were calculated, in a supercell of 54 atoms whose images lie 11.9 Å apart. There, at one mean-value k-point, away from Γ, VASP relaxed 55 defect structures with PBEsol, and then, with r²SCAN+rVV10, the best at each charge that the defect held. A relaxation stops, often at its first step in the second functional, once it is predicted to gain under 4 meV more in the first or 8 meV in the second, and that gain is counted. One that runs out of steps may have up to 50 meV left. The size correction (after Kumagai and Oba) uses a static permittivity of 13.4 to 14.5 by axis.", "The remaining notes are on the crystal's structure and ground state.", "The gap in r²SCAN+rVV10 is typically 20 to 30% too narrow, by our tests.", "With spin–orbit coupling a gap in r²SCAN+rVV10 is usually too narrow, so it needn't be nearer the real one than the gap without."], "caution": "Some of these results are doubtful; see the notes after them.", "structure": {"cell": {"a": 4.361, "b": 19.802, "c": 13.788}, "sites": [["Sr", "4a", 0, 0.1196, 0], ["Sr", "4a", 0, 0.1237, 0.3566], ["Y", "4a", 0, 0.2044, 0.6563], ["Al", "4a", 0, 0.4393, 0.255], ["Te", "4a", 0, 0.0429, 0.6451], ["Te", "4a", 0, 0.2945, 0.0046], ["Te", "4a", 0, 0.3124, 0.3172], ["Te", "4a", 0, 0.3554, 0.6767], ["Te", "4a", 0, 0.5014, 0.4177]], "relaxed_in": "r²SCAN+rVV10", "starting_structure": "a calculated one from the Alexandria database"}, "values": {"host_band_gap_eV": 1.76, "stable_charges": [1, -1, -2, -3], "further_charges_may_be_stable": true, "transition_levels": [{"charges": "+1/-1", "above_valence_band_eV": 0.59, "below_conduction_band_eV": 1.18}, {"charges": "-1/-2", "above_valence_band_eV": null, "below_conduction_band_eV": null}, {"charges": "-2/-3", "above_valence_band_eV": 1.18, "below_conduction_band_eV": 0.59, "kind": "hole localised at the defect"}], "formation_energy_with_fermi_level_at_valence_band_top_eV": {"+1": 1.41, "-1": 2.59, "-2": 3.47, "-3": 4.64}, "formation_energy_with_fermi_level_in_mid_gap_eV": 1.7, "growth_for_these_energies": {"favours_the_defect": "most", "chemical_potentials_from_elements_at_0_K_eV": {"Y": -4.12}, "in_equilibrium_with": ["the phases into which the crystal would decompose, in its place", "solid SrTe from the Materials Project", "solid SrY₂Te₄ (structure by analogy)", "solid YTe₃ from the Materials Project"]}, "opposite_growth": {"chemical_potentials_from_elements_at_0_K_eV": {"Y": -2.76}, "in_equilibrium_with": ["the phases into which the crystal would decompose, in its place", "elemental Al", "solid SrAl₂Te₄ (structure by analogy)", "solid SrY₂Te₄ (structure by analogy)"], "adds_to_formation_energy_eV": 1.35}, "unpaired_electrons": {"+1": 0, "-1": 0, "-2": 1, "-3": 0}, "capture_of_a_carrier": {"charge_before": -2, "captures": "electron", "zero_phonon_line_eV": 0.59, "relaxation_energy_eV": 0.32, "mean_phonon_energy_meV": 16, "huang_rhys_factor": 19.4, "classical_barrier_to_nonradiative_capture_eV": 0.06, "emission_peak_if_radiative_eV": null, "emission_width_at_300_K_eV": null}}, "ground_state": {"method": "r²SCAN+rVV10", "program": "our DFT code", "energy_above_hull_meV_per_atom": 9, "magnetic_order": "none"}, "notes_on_the_results": {"notes": ["Aligned by the mean electrostatic potential, HSE06's valence-band top lies 0.25 eV below r²SCAN+rVV10's, and its conduction-band bottom 0.10 eV above r²SCAN+rVV10's, whose gap is 1.41 eV with the supercell's settings. These values leave out spin–orbit coupling, which narrows the ground state's gap by 0.24 eV. Unless it is said below, a deep level stays put while those edges move, so its depth changes by that edge's shift.", "The level (+1/−1) is where those two charges cross, but the charge 0 may be stable between them, since its hole might trap itself in so polar a crystal, and no distortion that would trap it was calculated. The charge of +1 may not be stable at all, since the state at a charge of 0 may lie lower. The level (−1/−2) isn't settled, since if the localised hole comes out too deep, it comes out too near the valence band. The crossing (−1/−3) doesn't depend on that, and lies 1.03 eV above the valence-band top. At the level (−2/−3) the hole is localised on a single Te (one with 4 Sr neighbours). Its energy is taken from the orbital that it empties, in the distorted cell with that orbital filled, since r²SCAN would spread it out, and moves with the valence-band top from r²SCAN to HSE06.", "At a charge of −3, its 6 nearest Te (at first 3.00 to 3.20 Å away) move about 0.1 Å outwards. At a charge of −1, one Te atom nearby moves 1.4 Å towards the site, and then has 1 Al at 2.68 Å, 1 Te at 2.80 Å and 1 Y at 3.11 Å. At a charge of +1, one Te atom nearby moves 2.6 Å, into the empty site, and then has 4 Te at 2.96 to 3.07 Å. At a charge of −2 the defect has the localised hole. 68% of its orbital is on one Te. The Te's 4 bonds to Sr, of 3.21 Å, lengthen by 0.12 Å.", "These energies put the crystal 9 meV per atom above its competing phases of other formulas, which is within the functional's error, so it is taken as level with them, which narrows the chemical potentials' range or fixes them.", "At a charge of −2 the defect can capture an electron from the conduction-band bottom, which frees 0.59 eV. The atoms then move, by 3.4 amu^½ Å in mass-weighted distance, and give 0.32 eV to phonons, so the emission peaks at 0.27 eV. Of that relaxation, 0.13 eV is the correction for the cell's size, mostly for the ions' polarisation beyond it. The motion and its forces are only those within the cell. By the forces that set off that motion, the phonons' mean energy is 16 meV, and so the Huang–Rhys factor is 19. That makes the band 0.17 eV wide at half its height in the cold, and 0.31 eV at 300 K. The two states' parabolas cross 0.06 eV up, which is the classical barrier to capture without light. Any error in HSE06's gap passes into these energies. Stiff modes rule the phonons' mean energy, so the Huang–Rhys factor is a lower bound. By these energies so much of what the capture frees goes to phonons that it would hardly give light, so its peak and width are only for information. In our tests in GaN, this method's emission peaks were 0.15 to 0.9 eV too low.", "At a charge of −1 at least one starting structure didn't settle, or rearranged the whole cell, and is left out. At a charge of −1 or above, the vacancy's holes can bond the anions around it in many ways. So further starting structures brought those anions together, or moved one towards the empty site. The most promising new structures, if any, were also relaxed in r²SCAN+rVV10, and count where it finds them clearly lower. A still lower one isn't ruled out.", "These further numbers aren't settled. States at a charge of +3, +2 and 0 aren't counted, since this method can't put a further, loosely held hole on the same footing as the trapped first one. If they are counted, then by r²SCAN+rVV10's own states, at +3, +2, +1, 0, −1, −2 and −3, without the trapped one, (+3/+2) lies 0.01 eV above the valence-band top, (+2/+1) lies 0.04 eV above the valence-band top and the metastable (0/−1) lies 0.46 eV above the valence-band top.", "These numbers aren't settled, and are only for information. Counted from the valence-band top, the runs put the level (−1/−2) at 0.88 eV.", "With the Fermi level less than 0.22 eV below the conduction-band bottom its energy is below zero, so it would form until it had pushed the Fermi level back.", "The charge −2 is stable by only 0.15 eV, which is within this method's error, so it may not be stable at all. At a charge of +1 it has in effect become Te on Y's site beside a vacancy of Te. No barrier to that change was calculated, so a plain vacancy may persist, with other levels. Only the nearest neighbours are listed, so longer bonds may be left out."]}, "run_times": {"this_property": ["Our DFT code, r²SCAN single point, 2 runs (18 atoms): 27 s (20 k-points) and 69 s (80 k-points) on 4 vCPUs (AMD EPYC).", "Our DFT code, r²SCAN single point with band energies (18 atoms, 20 k-points, bands at 54 k-points): 29 s on 16 vCPUs (AMD EPYC).", "Our DFT code, r²SCAN single point with band energies, 3 runs (18 atoms): from 31 s (20 k-points, bands at 10 k-points) to 64 s (60 k-points, bands at 4 k-points) on 4 vCPUs, summing to 2.1 min.", "Our DFT code, HSE06 single point (18 atoms, 24 k-points): 4.6 min on 32 vCPUs (Intel Xeon).", "Our DFT code, r²SCAN DFPT Γ-point phonons, permittivity and Born charges with their ground state (18 atoms, 24 k-points, 162-point k-mesh for the density and further k-points of its own for the field's response): 4.7 min on 16 vCPUs (Intel Xeon).", "pydefect, finite-size charge corrections, 68 runs: 2 to 4 s each on 4 vCPUs, summing to 2.8 min.", "Its runs, timed or not, include those on the perfect crystal, and any on an element, but not those behind its hull of competing phases."]}}